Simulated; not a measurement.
{"formula": "CdZnTe2", "space_group": "I-42d", "property": "doping limits", "method": {"name": "r²SCAN+rVV10 supercells of the charged native defects, at one k-point, corrected for their size, and set against HSE06's band edges", "program": "VASP 6.6.1, with our DFT code for the band edges and the permittivity, and pydefect 0.10.1 for the correction", "known_error": "Where two crystals' limits differed by 0.75 eV or more, the one with the lower value had reached the higher measured carrier density in 26 of 26 p-type pairs, mostly against three oxides, and 36 of 47 n-type ones, and in wide gaps the limits can be too hopeful by 0.7 eV or more."}, "notes": ["The limits are from vacancies of Cd, Zn and Te; interstitial Cd, Zn and Te; the antisites Te on Cd, Te on Zn, Cd on Te and Zn on Te. Net charges are in brackets, with any spin. With its electrons paired, each is taken at its usual charges, or, if it has none, at growing charges of both signs, up to one that is too great for it, and beyond 4 only as far as its ions' full charges lead. Unpaired electrons are tried where one of those states has a level for them. A listed state needn't be the defect's stable one anywhere in the gap, and at a high charge may include carriers that the host traps beside it. The supercell has 48 atoms, and its images lie 11.8 Å apart. There, at one mean-value k-point, away from Γ, VASP relaxed 51 defect structures with PBEsol, and then, with r²SCAN+rVV10, each defect's best at each charge that it held. A relaxation stops, often at its first step in the second functional, once it is predicted to gain under 4 meV more in the first or 8 meV in the second, and that gain is counted. One that runs out of steps may have up to 50 meV left. The size correction (after Kumagai and Oba) uses a static permittivity of 10.4 to 10.6 by axis.", "A limit is the Fermi level at which the first of these native defects costs nothing, and says nothing of whether a dopant dissolves or is shallow.", "The remaining notes are on the crystal's structure and ground state.", "Only estimates put some other structures of this formula higher, so one may still be lower. They rest partly on a stored DFT result in VASP's r²SCAN+rVV10, shifted by a fit to the scale of our DFT code's r²SCAN+rVV10, and partly on a structure that a learned potential relaxed, and DFT didn't.", "The gap in r²SCAN+rVV10 is typically 20 to 30% too narrow, by our tests.", "With spin–orbit coupling a gap in r²SCAN+rVV10 is usually too narrow, so it needn't be nearer the real one than the gap without."], "caution": "Some of these results are doubtful; see the notes after them.", "structure": {"cell": {"a": 6.321, "c": 12.476}, "sites": [["Cd", "4a", 0, 0, 0], ["Zn", "4b", 0, 0, 0.5], ["Te", "8d", 0.2745, 0.25, 0.125]], "relaxed_in": "r²SCAN+rVV10", "starting_structure": "a calculated one from the Materials Project"}, "values": {"host_band_gap_eV": 1.88, "p_type_limit_above_valence_band_eV": -0.47, "n_type_limit_below_conduction_band_eV": 0.08, "growth_for_these_limits": "the best for each doping"}, "ground_state": {"method": "r²SCAN+rVV10", "program": "our DFT code", "energy_above_hull_meV_per_atom": 4, "magnetic_order": "none"}, "notes_on_the_results": {"notes": ["Aligned by the mean electrostatic potential, HSE06's valence-band top lies 0.24 eV below r²SCAN+rVV10's, and its conduction-band bottom 0.20 eV above r²SCAN+rVV10's, whose gap is 1.44 eV with the supercell's settings. These values leave out spin–orbit coupling, which narrows the ground state's gap by 0.26 eV. The chemical potentials are bounded by the crystal's competing phases, calculated in our DFT code with r²SCAN+rVV10 at 0 K. Any lower form of its own formula is ignored. These energies put the crystal 4 meV per atom above its competing phases of other formulas, which is within the functional's error, so it is taken as level with them, which narrows the chemical potentials' range or fixes them.", "p-type limit: −0.47 eV, counted from the valence-band top into the gap, and so inside the band. Only with the Fermi level there would interstitial Cd (2+) and interstitial Zn (2+) cost nothing. This is with chemical potentials, counted from the elements at 0 K, of −1.03 eV for Cd, −1.07 eV for Zn and 0.00 eV for Te, in equilibrium with elemental Te, solid CdTe from the Materials Project and solid ZnTe from the Materials Project.", "In that growth, with the Fermi level at the valence-band top, the formation energies, in the order in which the donors would pin it, are 0.94 eV for interstitial Cd (2+), 0.94 eV for interstitial Zn (2+), 0.98 eV for Te on Cd (2+), 1.04 eV for Te on Zn (2+), 1.49 eV for the Te vacancy (2+), 1.05 eV for Te on Cd (+, spin 1/2), 1.19 eV for Te on Zn (+, spin 1/2), 2.53 eV for Cd on Te (2+), 3.12 eV for Zn on Te (2+), 2.09 eV for interstitial Zn (+, spin 1/2), 2.22 eV for interstitial Cd (+, spin 1/2), 3.43 eV for Cd on Te (+, spin 1/2) and 3.82 eV for Zn on Te (+, spin 1/2). Interstitial Cd (2+) has 4 Te at 2.83 Å, 3 Cd at 3.16 to 3.28 Å and 3 Zn at 3.24 to 3.35 Å.", "n-type limit: 0.08 eV, counted from the conduction-band bottom into the gap. With the Fermi level there, the Zn vacancy (2−) costs nothing. By HSE06's edges that is too near the edge to tell whether n-type doping is hindered. This is with chemical potentials, counted from the elements at 0 K, of 0.00 eV for Cd, −0.03 eV for Zn and −1.03 eV for Te, in equilibrium with elemental Cd, solid CdTe from the Materials Project and solid ZnTe from the Materials Project.", "In that growth, with the Fermi level at the conduction-band bottom, the formation energies, in the order in which the acceptors would pin it, are −0.16 eV for the Zn vacancy (2−), −0.09 eV for the Cd vacancy (2−), 1.30 eV for the Te vacancy (2−), 1.96 eV for the Te vacancy (3−, spin 1/2), 2.61 eV for Zn on Te (3−, spin 1/2), 3.50 eV for Zn on Te (4−), 3.63 eV for Cd on Te (4−), 1.83 eV for Zn on Te (2−), 2.88 eV for Cd on Te (3−, spin 1/2), 1.92 eV for Cd on Te (2−), 1.27 eV for the Zn vacancy (−, spin 1/2), 1.86 eV for the Te vacancy (−, spin 1/2), 1.92 eV for Cd on Te (−, spin 1/2), 1.98 eV for Zn on Te (−, spin 1/2) and 3.50 eV for interstitial Te (−, spin 1/2). Where a defect costs more at a greater charge, by these energies it never takes that charge with the Fermi level in the gap. For interstitial Te (2−) there is only a rough estimate from PBEsol, by which it would pin the Fermi level later. Around the Zn vacancy (2−), its 4 nearest Te (at first 2.64 Å away) move about 0.2 Å inwards.", "Te on Cd (4+), Te on Cd (3+), Te on Zn (4+), Te on Zn (3+), Cd on Te (4+), Cd on Te (3+), Zn on Te (4+), Zn on Te (3+) and the Cd vacancy (−) are left out, since each doesn't hold that charge here, and takes electrons from the valence band or from distant atoms. Whether a defect holds a charge was tested only in PBEsol or r²SCAN, so a state that is left out might be held with the Fermi level between r²SCAN's band edge and HSE06's. The p-type limit lies beyond r²SCAN's own band edge, so such a state could pin the Fermi level sooner. A hole or an electron in a wide orbital that is made of a band's own states is taken to move with that band's edge from r²SCAN to HSE06. The formation energies above include that change, which is 0.24 eV for the Zn vacancy (−, spin 1/2)."]}, "run_times": {"this_property": ["Our DFT code, r²SCAN single point, 2 runs (8 atoms): 7 s (36 k-points) and 10 s (147 k-points) on 4 vCPUs (AMD EPYC).", "Our DFT code, r²SCAN single point with band energies, 3 runs (8 atoms): from 8 s (36 k-points, bands at 3 k-points) to 14 s (36 k-points, bands at 39 k-points) on 4 vCPUs, summing to 34 s.", "Our DFT code, HSE06 single point (8 atoms, 75 k-points): 38 s on 16 vCPUs (AMD EPYC).", "Our DFT code, r²SCAN DFPT Γ-point phonons, permittivity and Born charges with their ground state (8 atoms, 5×5×5 k-mesh, 7×7×7 k-mesh for the density and further k-points of its own for the field's response): 1.8 min on 16 vCPUs (AMD EPYC).", "pydefect, finite-size charge corrections, 80 runs: 1 to 3 s each on 4 vCPUs, summing to 2.9 min.", "Its runs, timed or not, include those on the perfect crystal, and any on an element, but not those behind its hull of competing phases."]}}